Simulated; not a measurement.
{"formula": "Ti5CN4", "space_group": "Immm", "property": "relaxed structure and formation energy", "method": {"name": "r²SCAN", "program": "dft", "known_error": "On compounds other than oxides and halides in our tests, it missed measured formation enthalpies by 0.06 eV per atom and volumes by 1.6% on average. Its competing phases and elements may have used any of our builds. Put on one zero, their energies agreed within 0.13 meV per atom in nine of ten, but about one magnetic run in fifty ended in another state."}, "notes": ["A learned potential took the relaxation's first steps, and DFT finished it. No distortion of lower symmetry was looked for, except any that an order of spins or orbitals brings, so the crystal may be unstable against one.", "The hull is built from a list of measured and predicted phases of these elements, in the same method. Most of those were relaxed by a learned potential and then loosely by DFT, which in a few left the potential's cell as it was.", "In our tests the cohesive energies of 22 transition metals missed by 0.4 eV per atom on average, and a compound carries its elements' errors in proportion.", "The states at the Fermi level are averaged over about 0.1 eV.", "A label such as Ti1 counts that element's sites, in the structure's order.", "The formation energy is relative to ω-Ti (lower in r²SCAN than its usual form), graphite and N₂ molecules."], "structure": {"cell": {"a": 3.005, "b": 4.25, "c": 15.032}, "sites": [["Ti", "2a", 0, 0, 0], ["Ti", "4i", 0, 0, 0.1999], ["Ti", "4i", 0, 0, 0.4009], ["C", "2d", 0.5, 0, 0.5], ["N", "4j", 0.5, 0, 0.1008], ["N", "4j", 0.5, 0, 0.2987]], "relaxed_in": "r²SCAN", "before_relaxation": {"source": "a calculated one from the Alexandria database", "space_group": "Immm", "cell": {"a": 3.016, "b": 4.263, "c": 15.115}, "sites": [["Ti", "2a", 0, 0, 0], ["Ti", "4i", 0, 0, 0.1996], ["Ti", "4i", 0, 0, 0.4009], ["C", "2d", 0.5, 0, 0.5], ["N", "4j", 0.5, 0, 0.1007], ["N", "4j", 0.5, 0, 0.2988]]}}, "values": {"formation_energy_eV_per_atom": -1.769, "energy_above_hull_meV_per_atom": 7, "cohesive_energy_eV_per_atom": 6.79, "band_gap_eV": 0.0, "states_at_fermi_level_per_eV_per_atom": 0.37, "unenhanced_sommerfeld_coefficient_mJ_per_K2_per_mol_of_atoms": 0.87, "density_g_per_cm3": 5.32, "volume_Å3_per_atom": 9.6, "magnetic_order": "none", "dimensions_of_bonding": 3, "is_polar": false, "nearest_neighbours_Å": {"Ti–N": 2.11, "Ti–C": 2.12}, "neighbours": {"Ti1": "2 C at 2.13 Å, 4 N at 2.13 Å and 12 Ti (10 at 3.00 and 2 at 3.01 Å) [TiC₂N₄ octahedron]", "Ti2": "6 N (2 at 2.11, 2 at 2.12 and 2 at 2.13 Å) and 12 Ti (1 at 3.00, 10 at 3.01 and 1 at 3.02 Å) [TiN₆ octahedron]", "Ti3": "2 C at 2.12 Å, 4 N (2 at 2.13 and 2 at 2.15 Å) and 12 Ti at 2.98 to 3.02 Å [TiC₂N₄ octahedron]", "C": "6 Ti (4 at 2.12 and 2 at 2.13 Å)", "N1": "6 Ti (2 at 2.12 and 4 at 2.13 Å)", "N2": "6 Ti (2 at 2.11, 2 at 2.13 and 2 at 2.15 Å)"}, "lowest_mixture_of_other_formulas": [{"formula": "Ti6CN5", "space_group": "C2/m", "share_of_atoms": 0.8, "formation_energy_eV_per_atom": -1.805, "structure_is_from": "Alexandria"}, {"formula": "Ti3CN2", "space_group": "Immm", "share_of_atoms": 0.2, "formation_energy_eV_per_atom": -1.657, "structure_is_from": "Alexandria"}], "energy_above_that_mixture_meV_per_atom": 7}, "notes_on_the_results": {"notes": ["Through their 2 C and 4 N, Ti1 and Ti3 each share edges with 12 Ti, and corners with 6 Ti (Ti–N/C–Ti 179 to 180°). Through its 6 N, Ti2 shares edges with 12 Ti, and corners with 6 Ti (Ti–N–Ti 179 to 180°).", "Another structure of this formula, one from the Materials Project in space group R-3m, lies 4 meV per atom above the crystal, which counts as a tie, and has nearly the same volume.", "No lower state came from starting with parallel or opposed spins."]}, "run_times": {"relaxation_and_ground_state": ["The learned potential PET-MAD, first guess at the structure, which DFT may not use (10 atoms): 14 s on 4 vCPUs (Intel Xeon).", "r²SCAN single point, 9 runs (10 atoms): from 6 s (96 k-points, spin-polarised) to 17 s (960 k-points) on 4 vCPUs (AMD EPYC), summing to 87 s.", "r²SCAN single point, 4 runs (20 atoms, spin-polarised, light settings): from 9 s (168 k-points) to 12 s (240 k-points) on 16 vCPUs (AMD EPYC), summing to 42 s.", "r²SCAN relaxation, 2 runs (10 atoms): 10 s (400 k-points, 6 steps) and 10 s (960 k-points, 4 steps) on 16 vCPUs.", "r²SCAN single point with band energies (10 atoms, 480 k-points, bands at 428 k-points): 10 s on 16 vCPUs (AMD EPYC).", "Together these used 26 vCPU-minutes."]}}